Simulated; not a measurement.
{"formula": "CdSe", "space_group": "P6_3mc", "property": "a dopant's or impurity's charge states, levels and formation energy", "of": {"defect": "interstitial H"}, "series": ["Guests between the atoms in CdSe (P6_3mc)", "H between the atoms in different crystals"], "results": {"r²SCAN+rVV10": {"method": {"name": "r²SCAN+rVV10 supercell at one k-point, searched from several starting structures in PBEsol, corrected for its size, and set against HSE06's band edges, with the energies of the states that are stable or nearly so from a larger supercell of 96 atoms at four k-points", "program": "VASP 6.6.1 for the supercells and the alignment of the band edges, and our DFT code for the host's permittivities, gap in HSE06 and competing phases, with our own scripts for the search, the relaxations and the size correction", "known_error": "As it's run here, 10 levels of interstitial hydrogen were 0.07 eV from measured ones on average, or 25% of their mean depth, and mostly too deep. The tests of the method as it's run here weren't blind: the calculation, and our rules for which values count, were refined after results on those cases had been seen, though nothing was fitted to them. With earlier builds and no larger supercell, a blind test passed our mark on hydrogen in eight semiconductors, whose depths were 0.07 eV from measured ones on average (17% of the mean depth). Formation energies were checked only for 8 interstitial 3d metals in Si, and were 0.43 eV (16%) from measured ones on average, and mostly too low.", "formation_energies": "They are VASP's, all lowered by 0.02 eV, which is our DFT code's difference from it on single points at a charge of +1, each with its own elements. That is because VASP's PAW files here are lighter."}, "values": {"host_band_gap_in_HSE06_eV": 1.58, "stable_charges": [1, 0, -1], "transition_levels": [{"charges": "+1/0", "rests_on": "a hydrogen-like model with r²SCAN's band mass", "above_valence_band_eV": 1.57, "below_conduction_band_eV": 0.02, "kind": "shallow donor"}, {"charges": "0/-1", "above_valence_band_eV": 1.58, "below_conduction_band_eV": 0.01}], "formation_energy_with_fermi_level_at_valence_band_top_eV": {"+1": 0.59, "0": 2.16, "-1": 3.74}, "formation_energy_with_fermi_level_in_mid_gap_eV": 1.39, "growth_for_these_energies": {"favours_the_defect": "most", "chemical_potentials_from_elements_at_0_K_eV": {"H": -0.71}, "in_equilibrium_with": ["H₂ gas at 1000 K and 1 bar"]}}, "bader_charges": {"method": "Bader's partition of r²SCAN+rVV10's density in our DFT code, on VASP's structures and spins, in units of e. They are usually much smaller than formal charges.", "by_the_cell's_charge": {"+1": {"guest": -0.08, "nearest_neighbours": [{"element": "Se", "count": 1, "mean_charge": -0.33, "in_the_perfect_crystal": -0.82}]}, "−1": {"guest": -0.46, "nearest_neighbours": [{"element": "Cd", "count": 2, "mean_charge": 0.84, "in_the_perfect_crystal": 0.82}]}}}, "second_code": {"method": "Our DFT code repeated the stable states in r²SCAN+rVV10 as single points on VASP's structures and spins, with its own PAW files and its own energies of the elements. It then searched each for a lower electronic state, with the spin free and the atoms held. The structures, the band edges, any change in a larger supercell and any hydrogen-like estimate are taken from the first calculation, so those aren't checked.", "levels_above_valence_band": {"(0/−1)": {"VASP_eV": 1.58, "dft_eV": 1.61, "difference_as_percent_of_the_gap": 2.0}}, "formation_energy_from_the_elements_in_mid_gap": {"VASP_eV": 0.7, "dft_eV": 0.68, "difference_as_percent": -3.3}, "search_by_charge": {"+1": "It found no state more than 0.05 eV lower.", "−1": "It found no state more than 0.05 eV lower."}}}, "HSE06": {"method": {"name": "HSE06 supercell at one k-point, with the atoms relaxed from where r²SCAN+rVV10 left them after a search in PBEsol, and corrected for its size, with r²SCAN+rVV10's changes of energy in a larger supercell of 96 atoms at four k-points", "program": "Our DFT code, after the semilocal runs in VASP 6.6.1, with our own scripts for the search, the relaxations and the size correction", "known_error": "As it's run here, 10 levels of interstitial hydrogen were 0.06 eV from measured ones on average, or 23% of their mean depth. The tests of the method as it's run here weren't blind: the calculation, and our rules for which values count, were refined after results on those cases had been seen, though nothing was fitted to them. With an earlier build of VASP, no larger supercell and the atoms held, a blind test passed our mark on hydrogen in eight semiconductors, whose depths were 0.09 eV from measured ones on average (20% of the mean depth)."}, "values": {"host_band_gap_eV": 1.58, "stable_charges": [1, 0], "transition_levels": [{"charges": "+1/0", "rests_on": "a hydrogen-like model with r²SCAN's band mass", "above_valence_band_eV": 1.57, "below_conduction_band_eV": 0.02, "kind": "shallow donor"}]}}, "DD-RSH-CAM": {"method": {"name": "DD-RSH-CAM supercell at one k-point, with the atoms relaxed from where r²SCAN+rVV10 left them after a search in PBEsol, and corrected for its size, with r²SCAN+rVV10's changes of energy in a larger supercell of 96 atoms at four k-points", "program": "Our DFT code, after the semilocal runs in VASP 6.6.1, with our own scripts for the search, the relaxations and the size correction", "known_error": "As it's run here, 10 levels of interstitial hydrogen were 0.18 eV from measured ones on average, or 67% of their mean depth, and mostly too deep. We count that as a miss. The tests of the method as it's run here weren't blind: the calculation, and our rules for which values count, were refined after results on those cases had been seen, though nothing was fitted to them. With an earlier build of VASP, no larger supercell and the atoms held, a blind test passed our mark on hydrogen in eight semiconductors, whose depths were 0.13 eV from measured ones on average (29% of the mean depth)."}, "values": {"host_band_gap_eV": 2.1, "stable_charges": [1, -1], "further_charges_may_be_stable": true, "transition_levels": [{"charges": "+1/-1", "above_valence_band_eV": 2.02, "below_conduction_band_eV": 0.08}]}}}, "agreement": "The functionals r²SCAN+rVV10, HSE06 and DD-RSH-CAM agree that this defect can turn positive (a donor level), but not on whether it can also turn negative (an acceptor level): in r²SCAN+rVV10 it is stable at a charge of +1, 0 and −1; in HSE06 at +1 and 0; in DD-RSH-CAM at +1 and −1. A level counts here however deep it is, and needn't dope the crystal. Further charges may be stable in DD-RSH-CAM. The one level that can be compared is (+1/0): r²SCAN+rVV10 and HSE06 make it shallow by the same hydrogen-like model, and differ by under 1% of the gap. These results aren't independent: the hybrids start from r²SCAN+rVV10's structures and spins, or from each other's, and try no other charge, and r²SCAN+rVV10 takes HSE06's band edges.", "formation_energy_from_the_elements_in_mid_gap": {"about": "The guest comes from its element at 0 K, and any atom that it replaces returns to its own, so no compound limits their chemical potentials. The Fermi level is in the middle of HSE06's gap, and each method has its own lowest charge there. The elements have r²SCAN's structures and magnetic orders in each method, but for weak moments and moves worth under 0.05 eV, and any change that r²SCAN found in a larger supercell is added in each. Unless it's noted otherwise, the r²SCAN and rev-vdW-DF2 values are VASP's, shifted by our DFT code's difference from it on single points in r²SCAN. The HSE06 value comes from the same code and supercells as its levels, with no dispersion forces. The rev-vdW-DF2 value comes from single points in VASP on r²SCAN's structures and spins, at each charge within 0.5 eV of the lowest in r²SCAN. HSE06's and rev-vdW-DF2's formation energies haven't been checked against measurements.", "r²SCAN+rVV10": {"program": "VASP, shifted towards our DFT code", "charge": 1, "energy_eV": 0.68}, "HSE06": {"program": "our DFT code", "charge": 1, "energy_eV": 0.64, "by_charge_with_fermi_level_at_valence_band_top_eV": {"+1": -0.15}}, "rev-vdW-DF2": {"program": "VASP, shifted towards our DFT code", "charge": 1, "energy_eV": 0.7}, "agreement": {"on_the_sign": "they agree", "spread_eV": 0.06, "spread_as_percent_of_the_mean_size": 9}}, "explaining_quantities": {"about": "These are for the first supercell, and the charges that came out stable, except those whose energy is only an estimate. Each functional relaxes from the last one's structure, and stops once it's predicted to gain under 8 meV more (16 in r²SCAN, after its first step), so distances may be a few hundredths of an Å off its own minimum, or still the last one's. One k-point can split bonds that should be equal, by as much as 6% for a soft centre in a narrow gap, and so a splitting of that size doesn't show a real distortion. A guest's move off its site may be false too. Orbitals are Kohn–Sham ones at the supercell's one k-point, which misses the band edges, and count from that functional's own valence-band top with no correction for the cell's charge, so they aren't transition levels. The nearest atoms needn't all be bonded.", "host_band_edges_on_r²SCAN+rVV10's_structure_with_the_mean_potentials_aligned": {"r²SCAN+rVV10": {"valence_band_top_eV": 0.0, "conduction_band_bottom_eV": 1.07}, "HSE06": {"valence_band_top_eV": -0.29, "conduction_band_bottom_eV": 1.3}}, "host_static_permittivity_in_r²SCAN_principal_values": [9.4, 9.4, 9.9], "r²SCAN+rVV10": {"moments_and_shares": "within VASP's atomic spheres", "by_charge": {"+1": {"nearest_atoms_Å": {"Se": [1.49, 3.38], "Cd": [2.44, 3.27]}, "largest_move_of_a_host_atom_Å": 0.93, "the_cell's_moment_μB": 0, "highest_filled_orbital": {"eV": -0.22, "percent_on_the_guest": 0}, "lowest_empty_orbital": {"eV": 2.09, "percent_on_the_guest": 0}}, "-1": {"no_atom_moved_in_this_functional": true, "nearest_atoms_Å": {"Cd": [1.99, 1.99, 2.68], "Se": [3.15]}, "largest_move_of_a_host_atom_Å": 0.58, "the_cell's_moment_μB": 0, "highest_filled_orbital": {"eV": 0.38, "percent_on_the_guest": 21}, "lowest_empty_orbital": {"eV": 2.25, "percent_on_the_guest": 1}}}}, "HSE06": {"moments_and_shares": "Hirshfeld's and Voronoi's, in our DFT code", "by_charge": {"+1": {"nearest_atoms_Å": {"Se": [1.47], "Cd": [2.46, 3.28, 3.38]}, "largest_move_of_a_host_atom_Å": 0.94, "the_cell's_moment_μB": 0, "highest_filled_orbital": {"eV": -0.25, "percent_on_the_guest": 0}, "lowest_empty_orbital": {"eV": 2.62, "percent_on_the_guest": 2}}}}, "DD-RSH-CAM": {"moments_and_shares": "Hirshfeld's and Voronoi's, in our DFT code", "by_charge": {"+1": {"nearest_atoms_Å": {"Se": [1.46], "Cd": [2.47, 3.27, 3.38]}, "largest_move_of_a_host_atom_Å": 0.95, "the_cell's_moment_μB": 0, "highest_filled_orbital": {"eV": -0.25, "percent_on_the_guest": 0}, "lowest_empty_orbital": {"eV": 3.15, "percent_on_the_guest": 2}}, "-1": {"nearest_atoms_Å": {"Cd": [2.0, 2.01, 2.64], "Se": [3.17]}, "largest_move_of_a_host_atom_Å": 0.58, "the_cell's_moment_μB": 0, "highest_filled_orbital": {"eV": 0.36, "percent_on_the_guest": 31}, "lowest_empty_orbital": {"eV": 3.3, "percent_on_the_guest": 1}}}}}, "structure": {"host": {"relaxed_in": "r²SCAN+rVV10", "relaxed_by": "our DFT code", "cell": {"a": 4.316, "c": 7.043}, "sites": [["Cd", "2b", "1/3", "2/3", 0], ["Se", "2b", "1/3", "2/3", 0.3757]], "starting_structure": "a measured one from the Crystallography Open Database"}, "defect_in_r²SCAN+rVV10": {"supercell_vectors_Å": [[8.633, 0.0, -7.043], [-4.316, 7.476, -7.043], [4.316, 7.476, 7.043]], "the_16_nearest_atoms_from_the_guest_by_charge_Å": {"+1": [["Se", -0.02, 0.14, 1.48], ["Cd", 0.02, 0.2, -2.43], ["Cd", -0.01, -2.5, 2.11], ["Se", -0.01, -2.38, -2.41], ["Cd", 2.27, 1.49, 2.04], ["Cd", -2.32, 1.48, 2.04], ["Se", -2.21, 1.48, -2.41], ["Se", 2.26, 1.47, -2.43], ["Se", 2.16, -3.55, 1.1], ["Se", -2.18, -3.58, 1.15], ["Cd", -2.19, -3.56, -1.48], ["Cd", 2.2, -3.55, -1.54], ["Se", -4.33, 0.13, 1.09], ["Se", 4.32, 0.16, 1.14], ["Se", 2.12, 3.92, 1.1], ["Cd", -4.34, 0.15, -1.55]], "-1": [["Cd", 1.59, -1.01, -0.62], ["Cd", -0.1, 1.9, -0.61], ["Cd", -2.23, -1.26, -0.77], ["Se", 2.2, 1.3, -1.84], ["Se", -0.2, -2.65, -1.74], ["Se", 2.12, -1.33, 1.98], ["Se", -0.09, 2.51, 1.97], ["Se", -2.39, 1.18, -1.76], ["Se", -2.32, -1.3, 1.89], ["Cd", 2.02, 1.17, 2.8], ["Cd", -0.12, -2.48, 2.75], ["Cd", -2.23, 1.19, 2.76], ["Se", 3.92, -2.42, -1.58], ["Se", -0.17, 4.64, -1.53], ["Cd", 4.28, 2.49, -0.82], ["Cd", 2.08, 1.21, -4.44]]}}}, "notes": {"on all the methods": ["Charges from +1 to −1 were calculated, in a supercell of 48 atoms whose images lie 11.1 Å apart. There, at one mean-value k-point, away from Γ, VASP relaxed 43 defect structures with PBEsol, and then, with r²SCAN+rVV10, the best at each charge that the defect held. A relaxation stops, often at its first step in the second functional, once it is predicted to gain under 4 meV more in the first or 8 meV in the second (16 after its first step), and that gain is counted. One that runs out of steps may have up to 50 meV left. The size correction (after Kumagai and Oba) uses a static permittivity of 9.4 to 10.0 by axis. Of the structures in PBEsol, 24 began from random places, at charges of +1 and −1, and six of these came to no usable end. Where PBEsol left other forms near the best there, the lowest few were relaxed in r²SCAN+rVV10 too. Last, six in PBEsol began from the best structure of a nearby charge. That stage, with its finds carried to nearby charges, lowered the first supercell's own state by 0.06 eV at +1. Since the first supercell's size can decide between close structures, two more of them, at a charge of −1, were relaxed in r²SCAN+rVV10 in a larger one too. No clearly lower state came of that.", "Only the nearest neighbours are listed, so longer bonds may be left out.", "Every value leaves out spin–orbit coupling, which in r²SCAN+rVV10 narrows the host's gap by 0.12 eV (11%).", "The host was relaxed with its symmetry kept. On a coarser k-mesh that both codes took, VASP's gap with the supercell's PAW files differs from our DFT code's in HSE06 by −0.005 eV (−0.3%), and in DD-RSH-CAM by +0.011 eV (+0.5%).", "DD-RSH-CAM's share of exact exchange comes from the electronic permittivity in r²SCAN, and wasn't made self-consistent. Fitted to the screening in the random-phase approximation on r²SCAN's bands, its inverse range is 1.19 Å⁻¹.", "The search can still miss a lower structure. In 91 settled defects of a random sample, twelve further random starting structures at each charge that they held lowered the least energy at some Fermi level by over 0.1 eV in 11, in r²SCAN's first supercell. The median of those falls was 0.4 eV (17% of the gap), and the largest 1.9 eV. Counting unstable charges too, 27 of 424 states fell by over 0.1 eV. This record's values include no such further random structures.", "At a charge of +1, the stage with random starts replaced the search's earlier state, for a gain of under 0.5 eV. That earlier state didn't go on to any larger supercell or hybrid, where it could be the lower. ", "To scale any error here, 0.1 eV is 6.3% of this crystal's gap in HSE06. The tests and other runs of ours that the methods' notes cite mostly used earlier builds of the programs."], "on r²SCAN+rVV10": ["Aligned by the mean electrostatic potential, HSE06's valence-band top lies 0.29 eV below r²SCAN+rVV10's, and its conduction-band bottom 0.22 eV above r²SCAN+rVV10's, whose gap is 1.07 eV with the supercell's settings. Unless it is said below, a deep level stays put while those edges move, so its depth changes by that edge's shift.", "With r²SCAN+rVV10, VASP also relaxed the states that are stable or nearly so in a larger supercell, of 96 atoms whose images lie 14.1 Å apart, and corrected them likewise. That changed their energies by +0.02 eV at +1, 0.00 eV at 0 and +0.04 eV at −1. In that cell they and the perfect crystal were last relaxed with four k-points in place of one, which by itself changed their energies by up to 0.01 eV. The results include those changes, while the structures are the first cell's. Any other charge takes the change of the nearest one that was repeated. Counting from the valence-band top, the first cell alone gave (+1/−1) at 1.56 eV.", "The level (+1/0) is shallow: no deeper state of its electron was found by a search that began in PBEsol, and a hydrogen-like model with a calculated band mass of 0.11 free-electron masses binds it by roughly 0.017 eV.", "At a charge of +1, it has 1 Se at 1.49 Å, and one Cd atom has moved 0.9 Å away from it. At a charge of −1, it has 2 Cd at 1.99 Å.", "H₂ is taken as no richer than at 1000 K and 1 bar, and all else is at 0 K.", "The level (0/−1) lies so near the conduction-band bottom that the charge −1 may not be stable.", "The chemical potentials rest on energies at 0 K in r²SCAN+rVV10, by our DFT code, of the elements, the host and any competing phases, each relaxed within its symmetry and searched for lower magnetic states in small cells. Those phases were picked from lists of known and predicted crystals by earlier calculations and learned potentials' estimates, so one may have been missed. Unmeasured cells that seem to be only the host with a little of the guest weren't counted."], "on HSE06": ["Our DFT code then relaxed the perfect cell and four of the defect's structures in HSE06, on the same lattice but without dispersion forces. The perfect cell's atoms hardly moved. The valence-band top and the gap of 1.58 eV are HSE06's by our DFT code for the crystal's own cell, whose atoms were relaxed likewise, but on a k-mesh and with its symmetry kept. That hardly changed the gap.", "At each structure's end our DFT code searched for a lower electronic state, with the net spin free. The atoms were held in that search, so it can miss a state that is lower only once they have moved. For the states that count it found none more than 0.03 eV lower.", "With r²SCAN+rVV10, VASP also relaxed the states that are stable or nearly so in a larger supercell, of 96 atoms whose images lie 14.1 Å apart, and corrected them likewise. That changed their energies by +0.02 eV at +1, 0.00 eV at 0 and +0.04 eV at −1. In that cell they and the perfect crystal were last relaxed with four k-points in place of one, which by itself changed their energies by up to 0.01 eV. HSE06 wasn't run in that cell, and its energies at those charges are given the same changes. Any other charge takes the change of the nearest one that was repeated.", "As the Fermi level rises through the gap, the defect's charge goes from +1 to 0. (+1/0) is shallow: no deeper state of its electron was found, and a hydrogen-like model with a calculated band mass of 0.11 free-electron masses binds it by roughly 0.017 eV. No negative state was found to be stable in the gap (though the crossing (+1/−1) lies only 0.15 eV inside the conduction band).", "Counting from the valence-band top, the study from r²SCAN+rVV10's energies, in the same gap, has (+1/0) shallow, about 0.017 eV from the conduction-band bottom by a hydrogen-like model; (0/−1) at 1.58 eV.", "At a charge of +1, it has 1 Se at 1.47 Å, and one Cd atom has moved 0.9 Å away from it.", "At a charge of −1 it can rearrange, but the best such structure that was found misses being stable by 0.32 eV where it comes nearest: it has 2 Cd at 1.99 Å.", "In HSE06 some of the charge is in a band at a charge of 0, so that state is left out.", "The defect's own relaxation in HSE06 gained 0.01 eV at +1 and 0.00 eV at −1.", "From H₂ gas at 1000 K and 1 bar, whatever else that would form, H⁺ costs 0.56 eV with the Fermi level at the valence-band top.", "These further numbers aren't settled. A state at a charge of 0 isn't counted, since some of the charge is in a band. If it is counted, then by HSE06's own states, at +1, 0 and −1, (+1/0) lies 0.83 eV inside the conduction band. The energy of so spread an electron depends on the cell. At its one k-point, the perfect crystal's lowest empty level lies 1.09 eV above the conduction-band bottom, and the electron gains up to 0.10 eV by exchange with itself.", "A shallow level's depth isn't the hybrid's own, since the model takes the mass and permittivity that the study in r²SCAN used."], "on DD-RSH-CAM": ["Our DFT code then relaxed the perfect cell and four of the defect's structures in DD-RSH-CAM, on the same lattice but without dispersion forces. The perfect cell's atoms hardly moved. The valence-band top and the gap of 2.10 eV are DD-RSH-CAM's by our DFT code for the crystal's own cell, whose atoms were relaxed likewise, but on a k-mesh and with its symmetry kept. That hardly changed the gap. DD-RSH-CAM's share of exact exchange falls from 100% at short range to 16% at long range, which is the inverse of the crystal's electronic permittivity, and is half way between at 0.4 Å.", "At each structure's end our DFT code searched for a lower electronic state, with the net spin free. The atoms were held in that search, so it can miss a state that is lower only once they have moved. For the states that count it found none more than 0.03 eV lower.", "With r²SCAN+rVV10, VASP also relaxed the states that are stable or nearly so in a larger supercell, of 96 atoms whose images lie 14.1 Å apart, and corrected them likewise. That changed their energies by +0.02 eV at +1, 0.00 eV at 0 and +0.04 eV at −1. In that cell they and the perfect crystal were last relaxed with four k-points in place of one, which by itself changed their energies by up to 0.01 eV. DD-RSH-CAM wasn't run in that cell, and its energies at those charges are given the same changes. Any other charge takes the change of the nearest one that was repeated.", "As the Fermi level rises through the gap, the defect's charge goes from +1 to −1. (+1/−1) lies 2.02 eV above the valence-band top and 0.08 eV below the conduction-band bottom. It takes more than one electron at once, but there the charge 0 lies 0.07 eV higher by a hydrogen-like estimate, so near that a negative U isn't shown.", "Counting from the valence-band top, the study from r²SCAN+rVV10's energies, in HSE06's gap of 1.6 eV, has (+1/0) shallow, about 0.017 eV from the conduction-band bottom by a hydrogen-like model; (0/−1) at 1.58 eV. That puts (0/−1) 0.01 eV below HSE06's conduction-band bottom.", "At a charge of +1, it has 1 Se at 1.46 Å, and one Cd atom has moved 0.9 Å away from it. At a charge of −1, it has 2 Cd at 2.00 Å.", "The defect's own relaxation in DD-RSH-CAM gained 0.01 eV at +1, 0.04 eV at 0 and 0.01 eV at −1.", "From H₂ gas at 1000 K and 1 bar, whatever else that would form, H⁺ costs 0.31 eV with the Fermi level at the valence-band top.", "A charge of 0 came out stable in r²SCAN, and here its energy is only an estimate, so the level that skips it may be false.", "The level (+1/−1) lies so near the conduction-band bottom that the charge −1 may not be stable."]}, "run_times": ["HSE06 single point, with a search for lower states, in our DFT code (48 atoms): 18 s on one H100.", "HSE06 relaxation, with a search for lower states, in our DFT code, 2 runs (48 to 49 atoms): 13 to 24 s each on one H200.", "HSE06 band edges of the host in our DFT code (4 atoms): 11 s on 16 vCPUs (AMD EPYC).", "HSE06 relaxation of the host's own cell in our DFT code (4 atoms): 55 s on 8 vCPUs (Intel Xeon).", "HSE06 relaxation, with a search for lower states, in our DFT code, 3 runs (49 atoms): 20 to 24 s each on one H100.", "DD-RSH-CAM single point, with a search for lower states, in our DFT code (48 atoms): 28 s on one H100.", "DD-RSH-CAM relaxation, with a search for lower states, in our DFT code, 2 runs (48 to 49 atoms): 21 to 38 s each on one H100.", "DD-RSH-CAM band edges of the host in our DFT code (4 atoms): 18 s on 16 vCPUs (AMD EPYC).", "DD-RSH-CAM relaxation of the host's own cell in our DFT code (4 atoms): 51 s on 8 vCPUs (Intel Xeon).", "DD-RSH-CAM relaxation, with a search for lower states, in our DFT code, 3 runs (49 atoms): 29 to 39 s each on one H200.", "HSE06 single point of a reference in our DFT code (2 atoms): 5 s on 8 vCPUs (AMD EPYC).", "DD-RSH-CAM single point of a reference in our DFT code (2 atoms): 6 s on 8 vCPUs (AMD EPYC).", "r²SCAN+rVV10 single point, with a search for lower states, in our DFT code, 3 runs (48 to 49 atoms): 48 to 68 s each on 8 vCPUs (AMD EPYC).", "r²SCAN+rVV10 single point of a reference in our DFT code (2 atoms): 4 s on 8 vCPUs (AMD EPYC)."]}